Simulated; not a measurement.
{"formula": "Cr2TaSe6", "space_group": "C2/m", "property": "magnetic ground state among collinear orders", "method": {"name": "r²SCAN+rVV10", "program": "dft", "known_error": "On metals of V to Ni other than oxides and halides in our tests, it told rightly whether a magnet has a net moment or is an antiferromagnet in 82 of 96, made strong magnets' net moments 14% too large on average, and gave moments to 13 of 22 that have no magnetic order. Its competing phases and elements may have used any of our builds. Put on one zero, their energies agreed within 0.13 meV per atom in nine of ten, but about one magnetic run in fifty ended in another state."}, "notes": ["The moments are spins alone, and a site's is that within a sphere whose radius is about 0.4 of its atom's shortest bond.", "A label such as Se1 counts that element's sites, in the structure's order.", "The values with spin–orbit coupling rest on a further run, with no atom moved and the spins started along c. All the others leave it out.", "The polarisation is averaged over about 0.1 eV.", "Moments that are too large can reverse the polarisation's sign, as they do in iron.", "In our tests, without rVV10, r²SCAN made most magnetic metals' net moments too large, a few by over half. A weak moment can be several times too large, and even a large one may not be real.", "Without a U, r²SCAN+rVV10 can turn an insulating sulfide or selenide with moments into a metal, as r²SCAN did GaV₄S₈ in our tests, though most such metals had no gap in HSE06 either."], "caution": "Some of these results are doubtful; see the notes after them.", "values": {"magnetic_order": "ferromagnetic", "kind_of_order_is_decided_in_this_method": false, "net_moment_μB_per_formula_unit": 5.28, "magnetisation_T": 0.31, "site_moments_μB": {"Cr": 2.76, "Ta": 0.09, "Se1": -0.11, "Se2": -0.18, "Se3": -0.06}, "spin_polarisation_at_fermi_level_percent": 42, "with_spin_orbit": {"sizes_of_spin_moments_μB": {"Cr": 2.76, "Se": {"from": 0.05, "to": 0.16}}, "net_spin_moment_μB_per_formula_unit": 5.39}, "without_it_on_the_same_k_points": {"sizes_of_spin_moments_μB": {"Cr": 2.76, "Se": {"from": 0.05, "to": 0.17}}, "net_spin_moment_μB_per_formula_unit": 5.36}, "list_of_orders": [{"order": "parallel spins", "energy_meV_per_magnetic_atom": 0}, {"order": "spins opposed in none of the Cr–Cr pairs at 3.53 Å, none at 3.58 Å, none at 5.99 Å and all at 6.47 Å", "energy_meV_per_magnetic_atom": 4.7}, {"order": "spins opposed in none of the Cr–Cr pairs at 3.53 Å, none at 3.58 Å, all at 5.99 Å and 1/3 at 6.47 Å", "energy_meV_per_magnetic_atom": 19.9}, {"order": "spins opposed in none of the Cr–Cr pairs at 3.53 Å, none at 3.58 Å, all at 5.99 Å and 2/3 at 6.47 Å", "energy_meV_per_magnetic_atom": 25}, {"order": "spins opposed in all of the Cr–Cr pairs at 3.53 Å, half at 3.58 Å, none at 5.99 Å and 1/3 at 6.47 Å", "energy_meV_per_magnetic_atom": 52}]}, "structure": {"cell": {"a": 15.904, "b": 3.531, "c": 7.401, "beta": 107.54}, "sites": [["Cr", "4i", 0.3351, 0, 0.6712], ["Ta", "2a", 0, 0, 0], ["Se", "4i", 0.168, 0, 0.0879], ["Se", "4i", 0.1712, 0, 0.572], ["Se", "4i", 0.5015, 0, 0.747]], "relaxed_in": "r²SCAN+rVV10", "starting_structure": "a calculated one from the Alexandria database"}, "ground_state": {"method": "r²SCAN+rVV10", "program": "dft", "energy_above_hull_meV_per_atom": 26}, "notes_on_the_results": {"notes": ["By their coarse meshes of k-points, the list's energies can be several meV off.", "The magnetic order is undecided, since the lowest states are too close to rank with confidence. One of them has opposed spins and no net moment, and the values are for another.", "This is the lowest state found from 19 collinear starts. The list's distances and energies, per Cr, are from rougher runs with fewer k-points, on the structure relaxed from parallel spins. With the two compared states relaxed and with the full k-points, the best other state lies 3.5 meV per Cr higher. The list leaves out further states, from +29 up."]}}